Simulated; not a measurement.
{"formula": "Y5Cu4Ga", "space_group": "P4/mmm", "property": "relaxed structure and formation energy", "method": {"name": "r²SCAN", "program": "dft", "known_error": "On alloys and other crystals with few anions or none in our tests, it missed measured formation enthalpies by 0.05 eV per atom and volumes by 1.5% on average. Its competing phases and elements may have used any of our builds. Put on one zero, their energies agreed within 0.13 meV per atom in nine of ten, but about one magnetic run in fifty ended in another state."}, "notes": ["A learned potential took the relaxation's first steps, and DFT finished it. No distortion of lower symmetry was looked for, except any that an order of spins or orbitals brings, so the crystal may be unstable against one.", "The hull is built from a list of measured and predicted phases of these elements, in the same method. Most of those were relaxed by a learned potential and then loosely by DFT, which in a few left the potential's cell as it was.", "In our tests the cohesive energies of 22 transition metals missed by 0.4 eV per atom on average, and a compound carries its elements' errors in proportion.", "The states at the Fermi level are averaged over about 0.1 eV.", "A label such as Y1 counts that element's sites, in the structure's order.", "The formation energy is relative to hcp Y (ferromagnetic in r²SCAN, unlike the real metal; the moments lower that metal by about 40 meV per Y atom), fcc Cu and α-Ga.", "Our list of phases has no other structure of this formula, so none was compared."], "values": {"formation_energy_eV_per_atom": -0.308, "energy_above_hull_meV_per_atom": 39, "cohesive_energy_eV_per_atom": 4.21, "band_gap_eV": 0.0, "states_at_fermi_level_per_eV_per_atom": 0.6, "unenhanced_sommerfeld_coefficient_mJ_per_K2_per_mol_of_atoms": 1.42, "density_g_per_cm3": 6.02, "volume_Å3_per_atom": 21.18, "magnetic_order": "none", "dimensions_of_bonding": 3, "is_polar": false, "nearest_neighbours_Å": {"Y–Cu": 2.99, "Y–Ga": 3.07}, "neighbours": {"Y1": "8 Cu at 2.99 Å and 6 Y (2 at 3.46 and 4 at 3.48 Å)", "Y2": "8 Cu (4 at 3.01 and 4 at 3.02 Å) and 6 Y (1 at 3.45, 1 at 3.46 and 4 at 3.48 Å)", "Y3": "4 Cu at 3.00 Å, 4 Ga at 3.07 Å and 6 Y (1 at 3.45, 4 at 3.48 and 1 at 3.69 Å)", "Cu1": "8 Y (4 at 2.99 and 4 at 3.02 Å) and 6 Cu (1 at 3.42, 4 at 3.48 and 1 at 3.49 Å)", "Cu2": "8 Y (4 at 3.00 and 4 at 3.01 Å) and 5 Cu (4 at 3.48 and 1 at 3.49 Å)", "Ga": "8 Y at 3.07 Å"}, "shortest_distances_of_other_pairs_Å": {"Ga–Ga": 3.48, "Cu–Ga": 3.56}, "lowest_mixture_of_other_formulas": [{"formula": "YCu", "space_group": "Pnma", "share_of_atoms": 0.8, "formation_energy_eV_per_atom": -0.242, "structure_is_from": "the Materials Project"}, {"formula": "YGa", "space_group": "Cmcm", "share_of_atoms": 0.2, "formation_energy_eV_per_atom": -0.764, "structure_is_from": "the Materials Project"}], "energy_above_that_mixture_meV_per_atom": 39}, "structure": {"cell": {"a": 3.477, "c": 17.523}, "sites": [["Y", "1a", 0, 0, 0], ["Y", "2g", 0, 0, 0.1977], ["Y", "2g", 0, 0, 0.3948], ["Cu", "2h", 0.5, 0.5, 0.0975], ["Cu", "2h", 0.5, 0.5, 0.2967], ["Ga", "1d", 0.5, 0.5, 0.5]], "relaxed_in": "r²SCAN", "before_relaxation": {"source": "a calculated one from the Alexandria database", "space_group": "P4/mmm", "cell": {"a": 3.488, "c": 17.686}, "sites": [["Y", "1a", 0, 0, 0], ["Y", "2g", 0, 0, 0.1976], ["Y", "2g", 0, 0, 0.3952], ["Cu", "2h", 0.5, 0.5, 0.0975], ["Cu", "2h", 0.5, 0.5, 0.2963], ["Ga", "1d", 0.5, 0.5, 0.5]]}}, "notes_on_the_results": {"notes": ["The relaxed crystal is itself among the listed phases, one from Alexandria.", "No lower state came from starting with parallel or opposed spins."]}, "run_times": {"relaxation_and_ground_state": ["The learned potential PET-MAD, first guess at the structure, which DFT may not use (10 atoms): 12 s on 4 vCPUs (AMD EPYC).", "r²SCAN single point, 12 runs: from 7 s (10 atoms, 162 k-points, light settings) to 63 s (20 atoms, 72 k-points, spin-polarised, light settings) on 4 vCPUs, summing to 4.3 min.", "r²SCAN single point (20 atoms, 81 k-points, spin-polarised, light settings): 11 s on 16 vCPUs (AMD EPYC).", "r²SCAN relaxation (10 atoms, 256 k-points, 4 steps): 11 s on 16 vCPUs (AMD EPYC).", "r²SCAN single point with band energies (10 atoms, 256 k-points, bands at 130 k-points): 8 s on 16 vCPUs (AMD EPYC).", "Together these used 26 vCPU-minutes."]}}